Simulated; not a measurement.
{"formula": "YBO3", "space_group": "R-3c", "property": "band gap", "method": {"name": "HSE06, without phonons or spin–orbit coupling, but for the values that name the coupling", "program": "dft"}, "notes": ["Coordinates of k are in the reciprocal axes of the conventional cell."], "structure": {"cell": {"a": 4.975, "c": 16.631}, "sites": [["Y", "6b", 0, 0, 0], ["B", "6a", 0, 0, 0.25], ["O", "18e", 0.277, 0, 0.25]], "relaxed_in": "r²SCAN", "starting_structure": "a calculated one from the Alexandria database"}, "values": {"band_gap_eV": 7.05, "gap_type": "direct", "valence_top_at": "zone-boundary point k = (0, 0.5, 1)", "conduction_bottom_at": "zone-boundary point k = (0, 0.5, 1)", "least_direct_gap_eV": 7.05, "band_gap_with_spin_orbit_eV": 7.05}, "ground_state": {"method": "r²SCAN", "program": "dft", "energy_above_hull_meV_per_atom": 32, "band_gap_eV": 5.8, "magnetic_order": "none"}, "notes_on_the_results": {"notes": ["Spin–orbit coupling doesn't change the gap in r²SCAN on this structure, and so is taken not to change HSE06's.", "The remaining notes are on the crystal's structure and ground state.", "The crystal lies 32 meV per atom above another structure of this formula, one from the Materials Project in space group Cmcm."], "on_the_method": {"known_error": "In our tests on 19 crystals other than halides to which it gave over 6 eV, HSE06 missed the measured gap, mostly an edge of absorption, by 0.65 eV on average, and was usually too narrow."}}, "run_times": {"this_property": ["HSE06 single point with band energies (10 atoms, 50 k-points, bands at 2 k-points): 8 s on 16 vCPUs (AMD EPYC).", "r²SCAN+SOC single point with band energies (10 atoms, 108 k-points, with a search for the band edges over many further k-points): 6 s on 16 vCPUs (AMD EPYC).", "Together these used 3.7 vCPU-minutes.", "Of these, the runs added for a study of the band edges with spin–orbit coupling (methods run: r²SCAN+SOC) used 96 vCPU-seconds.", "A calculation may also rest on runs that weren't added for it."]}}